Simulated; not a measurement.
{"formula": "Zn3BeTe4", "space_group": "P-43m", "property": "Seebeck coefficient against doping and temperature", "of": {"carriers": "holes"}, "method": {"name": "Boltzmann equation at a constant relaxation time, on r²SCAN's bands with spin–orbit coupling and without rVV10", "program": "The DFT code and BoltzTraP2 26.3.1"}, "notes": ["BoltzTraP2 interpolated the bands from 124 k-points that symmetry leaves distinct, and misses further points near the edges by about 2 meV.", "Each mass is that of one parabolic band with as many holes and the same conductivity or Seebeck coefficient.", "While one sign of carrier conducts, the coefficient depends on how the relaxation time changes with energy, and not on its length. The second set of values has scattering in proportion to the density of states, which in doped crystals missed measurements by more, nearly always falling short, and sometimes had the wrong sign.", "The highest power factor is sought among the dopings of 10¹⁷ to 10²¹ per cm³ that give the coefficient the carriers' own sign, and leave the Fermi level within 0.5 eV of the gap.", "Doping only moves the Fermi level in the static crystal's bands, which is crude at 10²¹ per cm³. Phonon drag and polarons are left out, and whether the crystal can be so doped or so heated isn't calculated.", "The remaining notes are on the crystal's structure and ground state.", "The gap in r²SCAN+rVV10 is typically 20 to 30% too narrow, by our tests.", "With spin–orbit coupling a gap in r²SCAN+rVV10 is usually too narrow, so it needn't be nearer the real one than the gap without."], "caution": "Some of these results are doubtful; see the notes after them.", "values": {"net_doping_per_cm3": [1e+18, 1e+19, 1e+20, 1e+21], "seebeck_coefficient_microvolt_per_K": {"300 K": [463, 269, 104, 30], "600 K": [557, 360, 177, 60], "900 K": [616, 419, 229, 89]}, "seebeck_coefficient_with_scattering_by_density_of_states_microvolt_per_K": {"300 K": [410, 219, 68, 11], "600 K": [501, 305, 126, 23], "900 K": [554, 357, 169, 37]}, "conductivity_over_relaxation_time_1e18_per_ohm_m_s": {"300 K": [0.057, 0.56, 5.4, 43], "600 K": [0.053, 0.53, 5.2, 42], "900 K": [0.05, 0.5, 4.9, 42]}, "fermi_level_below_the_valence_band_top_eV": {"300 K": [-0.07, -0.01, 0.09, 0.38], "600 K": [-0.2, -0.08, 0.06, 0.37], "900 K": [-0.36, -0.18, 0.02, 0.35]}, "conductivity_mass_in_electron_masses": {"300 K": [0.5, 0.5, 0.52, 0.66], "600 K": [0.53, 0.53, 0.55, 0.66], "900 K": [0.56, 0.56, 0.58, 0.68]}, "seebeck_mass_in_electron_masses": {"300 K": [0.79, 0.79, 0.81, 1.0], "600 K": [0.82, 0.82, 0.84, 1.0], "900 K": [0.86, 0.87, 0.88, 1.1]}, "highest_power_factor_over_relaxation_time_1e10_W_per_m_K2_s": {"300 K": 6.0, "600 K": 17, "900 K": 33}, "doping_at_that_power_factor_per_cm3": {"300 K": 7e+19, "600 K": 2e+20, "900 K": 7e+20}, "seebeck_coefficient_at_that_power_factor_microvolt_per_K": {"300 K": 129, "600 K": 126, "900 K": 104}, "gap_of_these_bands_eV": 2.04}, "structure": {"cell": {"a": 5.972}, "sites": [["Zn", "3c", 0, 0.5, 0.5], ["Be", "1a", 0, 0, 0], ["Te", "4e", 0.2393, 0.2393, 0.2393]], "relaxed_in": "r²SCAN+rVV10", "starting_structure": "a calculated one, made by putting other elements into a structure from the Materials Project or the Crystallography Open Database and relaxing it with the learned potential PET-OMat"}, "ground_state": {"method": "r²SCAN+rVV10", "program": "dft", "energy_above_hull_meV_per_atom": 12, "magnetic_order": "none"}, "notes_on_the_results": {"notes": ["The bands have a gap of 2.04 eV, against a gap of 2.31 eV without spin–orbit coupling.", "Within 0.3 eV of their top, the valence bands have maxima at Γ (one valley, shared by 2 bands)."], "on_the_method": {"known_error": "In our only tests with gaps over 1 eV in r²SCAN, on three oxides and TiCoSb, whose gaps reach 2.2 eV, it fell short of all 14 measured coefficients, typically by a third."}}, "run_times": {"this_property": ["r²SCAN single point, 2 runs (8 atoms): 6 s (54 k-points) and 8 s (256 k-points) on 4 vCPUs (AMD EPYC).", "r²SCAN single point with band energies, 2 runs (8 atoms, 54 k-points): 5 s (bands at 4 k-points) and 8 s (bands at 19 k-points) on 4 vCPUs (AMD EPYC).", "r²SCAN+SOC single point with band energies, 3 runs (8 atoms, 54 k-points): from 14 s (bands at 19 k-points) to 24 s (bands at 54 k-points) on 16 vCPUs (AMD EPYC), summing to 61 s.", "r²SCAN+SOC single point with band energies (8 atoms, 54 k-points, bands at 9 k-points): 24 s on 4 vCPUs (AMD EPYC).", "BoltzTraP2, band interpolation and Boltzmann transport (8 atoms, 22 bands, 124 irreducible k-points): 10 s on 4 vCPUs (AMD EPYC).", "BoltzTraP2, band interpolation and search for valleys (8 atoms, 22 bands, 124 irreducible k-points): 9 s on 4 vCPUs (AMD EPYC).", "Together these used 21 vCPU-minutes."]}}